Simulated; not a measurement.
{"formula": "Na6ZnBr8", "space_group": "Fm-3m", "property": "Bader charges", "method": {"name": "r²SCAN+rVV10, with Bader's analysis of the density", "program": "our DFT code", "known_error": "In our tests on over 100 crystals, our DFT code's and VASP's mean charges of an element differed by 0.01 e in the median, and by about 0.3 e at most, in perchlorates, where our DFT code's match a calculation with all the electrons."}, "notes": ["Sites are numbered by element in the order of the structure's list, and are given only where an element's atoms differ by 0.05 e or more.", "A Bader charge is not an oxidation state: in a salt it's usually smaller, and in an alloy it also counts how the atoms share the space.", "Our own script averages the atoms' charges, and gives any maximum of the density on a bond between two like atoms of a non-metal or metalloid to those atoms.", "The remaining notes are on the crystal's structure and ground state.", "The gap of a halide in r²SCAN+rVV10 is typically 25 to 35% too narrow, by our tests."], "structure": {"cell": {"a": 11.682}, "sites": [["Na", "24d", 0, 0.25, 0.25], ["Zn", "4a", 0, 0, 0], ["Br", "8c", 0.25, 0.25, 0.25], ["Br", "24e", 0.2275, 0, 0]], "relaxed_in": "r²SCAN+rVV10", "starting_structure": "a calculated one, made by putting other elements into a structure from the Materials Project or the Crystallography Open Database and relaxing it with the learned potential PET-OMat"}, "values": {"mean_charges_e": {"Na": 0.87, "Zn": 1.1, "Br": -0.79}, "charges_of_unlike_sites_e": {"Br1": -0.87, "Br2": -0.77}, "mean_basin_volumes_Å3": {"Na": 9.4, "Zn": 11.9, "Br": 40.4}}, "ground_state": {"method": "r²SCAN+rVV10", "program": "our DFT code", "energy_above_hull_meV_per_atom": 21, "magnetic_order": "none"}, "run_times": {"this_property": ["Our DFT code, r²SCAN+rVV10 single point with Bader charges (15 atoms, 5×5×5 k-mesh): 28 s on 4 vCPUs (Intel Xeon)."]}}